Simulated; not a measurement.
{"formula": "CdAl2Te4", "space_group": "I-4", "property": "point defect", "of": {"defect": "Al vacancy", "site": ["Al", "2b", 0, 0, 0.5]}, "method": {"name": "HSE06 supercell at one k-point, with the atoms held where r²SCAN+rVV10 left them after a search in PBEsol, and corrected for its size", "program": "VASP 6.6.1, with our DFT code for the band gap and the permittivities, and pydefect 0.10.1 for the correction", "known_error": "This sort of defect wasn't checked systematically, but donors' levels deeper than 0.1 eV were 0.3 eV from measured ones on average, and anion vacancies' 0.5 eV; it binds localised holes less deeply than our study in r²SCAN, by up to 2 eV in the widest gaps."}, "notes": ["Charges from +3 to −3 were calculated, in a supercell of 56 atoms whose images lie 12.4 Å apart. There, at one mean-value k-point, away from Γ, VASP relaxed 48 defect structures with PBEsol, and then, with r²SCAN+rVV10, the best at each charge that the defect held. A relaxation stops, often at its first step in the second functional, once it is predicted to gain under 4 meV more in the first or 8 meV in the second, and that gain is counted. One that runs out of steps may have up to 50 meV left. The size correction (after Kumagai and Oba) uses a static permittivity of 9.5 to 9.6 by axis. Of two sites it is on the one that is lowest at a charge of −3, by 0.08 eV in PBEsol. Its other charges were started only there, and on another site its levels may differ.", "At a charge of −1 or above, the vacancy's holes can bond the anions around it in many ways. So further starting structures brought those anions together, or moved one towards the empty site. The most promising new structures, if any, were also relaxed in r²SCAN+rVV10, and count where it finds them clearly lower. A still lower one isn't ruled out.", "The remaining notes are on the crystal's structure and ground state.", "The gap in r²SCAN+rVV10 is typically 20 to 30% too narrow, by our tests.", "With spin–orbit coupling a gap in r²SCAN+rVV10 is usually too narrow, so it needn't be nearer the real one than the gap without."], "caution": "Some of these results are doubtful; see the notes after them.", "structure": {"cell": {"a": 6.193, "c": 11.782}, "sites": [["Cd", "2a", 0, 0, 0], ["Al", "2b", 0, 0, 0.5], ["Al", "2c", 0, 0.5, 0.25], ["Te", "8g", 0.2261, 0.2455, 0.6378]], "relaxed_in": "r²SCAN+rVV10", "starting_structure": "a calculated one from the Materials Project"}, "values": {"host_band_gap_eV": 2.57, "stable_charges": [3, 2, 0, -1, -2, -3], "further_charges_may_be_stable": true, "transition_levels": [{"charges": "+3/+2", "above_valence_band_eV": 0.31, "below_conduction_band_eV": 2.26}, {"charges": "+2/0", "above_valence_band_eV": 0.61, "below_conduction_band_eV": 1.96}, {"charges": "0/-1", "above_valence_band_eV": 0.83, "below_conduction_band_eV": 1.75}, {"charges": "-1/-2", "above_valence_band_eV": 1.24, "below_conduction_band_eV": 1.34}, {"charges": "-2/-3", "above_valence_band_eV": 1.61, "below_conduction_band_eV": 0.96}]}, "ground_state": {"method": "r²SCAN+rVV10", "program": "our DFT code", "energy_above_hull_meV_per_atom": 0, "magnetic_order": "none"}, "notes_on_the_results": {"notes": ["VASP then ran HSE06 on eight of the defect's structures and on the perfect cell, with the atoms held. Those are the states that were stable in r²SCAN or might become so, and the hybrid hasn't tested any other charge. The valence-band top is the perfect cell's highest level, moved by r²SCAN's step from its k-point to the true top, and the gap of 2.6 eV is HSE06's by our DFT code. These values leave out spin–orbit coupling, which narrows the ground state's gap by 0.26 eV.", "As the Fermi level rises through the gap, the defect's charge goes from +3 to +2, then 0, then −1, then −2, then −3. (+3/+2) lies 0.31 eV above the valence-band top and 2.26 eV below the conduction-band bottom. (+2/0) lies 0.61 eV above the valence-band top and 1.96 eV below the conduction-band bottom. It takes more than one electron at once (negative U), and there the charge +1 lies 0.12 eV higher. (0/−1) lies 0.83 eV above the valence-band top and 1.75 eV below the conduction-band bottom. (−1/−2) lies 1.24 eV above the valence-band top and 1.34 eV below the conduction-band bottom. (−2/−3) lies 1.61 eV above the valence-band top and 0.96 eV below the conduction-band bottom.", "Counting from the valence-band top, the study from r²SCAN+rVV10's energies, in the same gap, has (+3/+2) at 0.33 eV; (+2/+1) at 0.52 eV; (+1/0) at 0.53 eV; (0/−1) at 0.56 eV; (−1/−2) unsettled at 1.23 eV; (−2/−3) at 1.75 eV. That study's energy at a charge of −2 isn't plain r²SCAN's, whose self-interaction tends to spread a carrier. The trapped hole's energy is taken from its orbital, as calculated in the same structure without that carrier.", "At a charge of −3, its 4 nearest Te (at first 2.63 Å away) move about 0.2 Å inwards. At a charge of −2, with one unpaired electron and 76% of the atoms' spin on two Te, its 4 nearest Te (at first 2.63 Å away) move by 0.1 to 0.5 Å inwards. At a charge of −1, with two unpaired electrons and 80% of the atoms' spin on four Te, its 4 nearest Te (at first 2.63 Å away) move by 0.1 to 0.4 Å inwards. At a charge of 0, with one unpaired electron and 80% of the atoms' spin on two Te, one Te atom nearby moves 1.4 Å towards the site, and then has 1 Al at 2.71 Å and 1 Te at 2.84 Å. At a charge of +2, with one unpaired electron and 71% of the atoms' spin on three Te, one Te atom nearby moves 2.7 Å, into the empty site, and then has 3 Te at 2.87 to 2.96 Å.", "With self-interaction taken out, the study in r²SCAN traps a hole 1.75 eV from the valence-band top, at a charge of −2. Methods can differ by half an eV or more on such a carrier, even on one structure.", "Each charge's spin was chosen at a k-point that splits degenerate levels, and in PBEsol unless another came close there, so a higher one may be the true one. At a charge of +2 it has in effect become Te on Al's site beside a vacancy of Te. No barrier to that change was calculated, so a plain vacancy may persist, with other levels. Only the nearest neighbours are listed, so longer bonds may be left out.", "The study in r²SCAN has these doubts, which the hybrid hasn't tested. With the Fermi level at the conduction-band bottom, Cd on Al's site and a distant vacancy of Cd together cost 1.3 eV less, so there this vacancy may turn into such a pair.", "In r²SCAN another spin lay about as low at a charge of +1. The hybrid wasn't run with that spin, so such a charge may be more stable than it seems here.", "HSE06 often makes so wide a gap too narrow, by a few tenths of an eV or, in the widest, by over 2 eV, so levels may lie further from one edge or both than is given, and one just inside the true gap may be missed."]}, "run_times": {"this_property": ["Our DFT code, r²SCAN single point, 2 runs (7 atoms): 9 s (4×4×4 k-mesh) and 17 s (200 k-points) on 4 vCPUs (AMD EPYC).", "Our DFT code, r²SCAN single point with band energies, 2 runs (7 atoms, 4×4×4 k-mesh): 11 s (bands at 26 k-points) and 18 s (bands at 62 k-points) on 4 vCPUs (AMD EPYC).", "Our DFT code, HSE06 single point with band energies (7 atoms, 4×4×4 k-mesh, bands at 2 k-points): 56 s on 16 vCPUs (AMD EPYC).", "Our DFT code, r²SCAN single point with band energies (7 atoms, 75 k-points, bands at 4 k-points): 9 s on 4 vCPUs (Intel Xeon 6975P-C).", "Our DFT code, r²SCAN DFPT Γ-point phonons, permittivity and Born charges with their ground state (7 atoms, 75 k-points, 7×7×7 k-mesh for the density and further k-points of its own for the field's response): 2.2 min on 4 vCPUs (AMD EPYC 9R45).", "pydefect, finite-size charge corrections, 66 runs: 1 to 4 s each on 4 vCPUs, summing to 2.7 min.", "Its runs, timed or not, include those on the perfect crystal, and the semilocal search for the defect's structures."]}}